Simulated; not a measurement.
{"formula": "LuNiSi3", "space_group": "Cmmm", "property": "sound speeds, the Debye temperature, and rough estimates of the thermal conductivity", "method": {"name": "Christoffel's equation for sound, starting from the crystal as relaxed in MS2", "program": "VASP 6.6.1", "run_in": "MS2", "by_quantity": ["Debye temperature, longitudinal speed of sound, transverse speed of sound: MS2, from the elastic constants"], "in_general": "The elastic constants, from strained cells in the ground state's own method, give the speeds and the Debye temperature. Cahill's model gives the conductivity of a glass, and Slack's formula a rough one for the crystal, with no scattering calculated and the anharmonicity guessed from Poisson's ratio. In our test on 51 measured crystals, with r²SCAN's elastic constants, Slack's was typically off by a factor of 2.6, either way. The ground state's own program gives the stresses. Our own scripts fit the elastic constants to them, and apply the published formulas."}, "caution": "Some of these results are doubtful; see the notes after them.", "values": {"longitudinal_sound_speed_of_a_polycrystal_in_km/s": 6.15, "shear_sound_speed_of_a_polycrystal_in_km/s": 3.64, "Debye_mean_of_the_sound_speeds_in_km/s": 4.02, "highest_sound_speed_in_any_direction_in_km/s": 6.96, "lowest_sound_speed_in_any_direction_in_km/s": 3.38, "acoustic_impedance_of_a_polycrystal_in_MRayl": 42.0, "Debye_temperature_from_the_elastic_constants_in_K": 480, "least_lattice_thermal_conductivity_at_300_K_by_Cahill's_model_in_W/(m_K)": 1.04, "lattice_thermal_conductivity_at_300_K_by_Slack's_formula_in_W/(m_K)": null}, "structure": {"cell": {"a": 3.863, "b": 20.706, "c": 3.865}, "sites": [["Lu", "4i", 0, 0.1688, 0], ["Ni", "4j", 0, 0.3887, 0.5], ["Si", "4i", 0, 0.4437, 0], ["Si", "4j", 0, 0.0565, 0.5], ["Si", "4j", 0, 0.2817, 0.5]], "relaxed_in": "MS2", "starting_structure": "a calculated one, made by putting other elements into a structure from the Materials Project or the Crystallography Open Database and relaxing it with the learned potential PET-OMat"}, "notes_on_the_results": {"notes": ["Sound, from the elastic constants by VASP's MS2: in a polycrystal 6.15 km/s lengthwise and 3.64 in shear, from a bulk modulus of 137 GPa, a shear modulus of 90.5 GPa and a density of 6.83 g/cm³. Its acoustic impedance is 42.0 MRayl.", "The three waves' speeds in km/s are 6.20, 3.73 and 3.46 along a; 6.96, 3.73 and 3.38 along b; 5.78, 3.46 and 3.38 along c. Over all directions they range from 3.38 to 6.96.", "Debye temperature: 480 K, from a mean speed of 4.02 km/s, which is over the single crystal's directions and weights the slowest waves most.", "Cahill's model gives 1.04 W/(m K) at 300 K for the conductivity that its lattice would have as a glass, which is roughly the least that it could have.", "In MS2 it is a metal, whose electrons carry and scatter heat, so Slack's estimate is left out.", "A strain moves atoms by up to 0.10 Å, so a constant may depend on the strain's size."]}, "run_times": {"this_calculation": ["The learned potential PET-OMat, finite-difference Hessian to precondition DFT's relaxation, 7 runs (10 atoms): 11 to 13 s each on 4 vCPUs (AMD EPYC), summing to 89 s.", "VASP, MS2 relaxation in a fixed cell for the elastic constants, 7 runs (10 atoms, 15×15×15 k-mesh): from 35 min (3 steps) to 3.5 h (8 steps) on 32 vCPUs, summing to 14 h.", "VASP, MS2 single point for the elastic constants (10 atoms, 15×15×15 k-mesh): 46 min on 16 vCPUs (AMD EPYC).", "Together these used 448 vCPU-hours."]}}